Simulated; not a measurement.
{"title": "Selective deposition: binding and first reactions of Ru(dmbd)(CO)₃ [tricarbonyl(2,3-dimethylbutadiene)ruthenium] on Si(100)-(2×1), with one OH and one H on each dimer, and every OH on the same side of the row", "notation": "A star marks what is bound to the surface. ·H marks a molecule or ligand that has taken up a hydrogen. dmbd is 2,3-dimethylbutadiene and CO is carbonyl.", "series": [{"series": "Selective deposition: Ru(dmbd)(CO)₃ [tricarbonyl(2,3-dimethylbutadiene)ruthenium] on each surface", "what_changes": "the surface"}, {"series": "Selective deposition: each precursor on Si(100)-(2×1), with one OH and one H on each dimer, and every OH on the same side of the row", "what_changes": "the precursor"}], "method": {"slab": "The slab was cut from the bulk crystal, with 7 atomic layers and an H-capped back. The lowest 2 layers and their H are held. The best arrangements from annealing with the learned potential PET-MAD-S were at most 0.01 eV lower in DFT. For this record DFT relaxed all but the 32 held atoms of the slab's 84 (Si₅₆H₂₄O₄), in a periodic cell of 10.87 by 10.87 Å at 90° (1.18 nm²) that is 32.5 Å high.", "dft": "Plane-wave PAW DFT, with a cutoff of 540 eV (around which the plane waves fade out), a 2×2 mesh of k-points shifted from Γ by 0.5 and 0.5 of a step, Gaussian smearing of 0.01 eV and a dipole correction. Each gas is one molecule in a box, at the same cutoff. Structures were converged on r²SCAN+rVV10's own forces, to 0.03 eV/Å unless a doubt says otherwise, by our optimiser, in which a learned potential only chooses the next point. Each energy is then a single point with a search for lower electronic states, magnetic ones included. The values in HSE06-D3(BJ), optB88-vdW, rev-vdW-DF2 and ωB97M-V are such single points on r²SCAN+rVV10's structures, and not those methods' own minima or saddles.", "search_for_poses": "Poses of the whole molecule were proposed by the learned potential PET-MAD-S 1.6.0 and another learned potential, from 240 starts and by brief heating. DFT relaxed 7 of the lowest. The bound state is the lowest that stayed whole, of those and of the reactions' own starts, and a lower one may exist.", "search_for_reactions": "The sorts of reaction were chosen by rule, from the molecule's groups and the face's sites. Each was searched with the potential PET-MAD (PET-MAD-S 1.6, learned from r²SCAN without spin), with D3(BJ) added, from many docked starts at a few sites of each kind and from the lowest poses, by climbing from half-made bonds and by driving them. A second search with a learned potential proposed further paths. DFT followed the likeliest paths of the likeliest sorts, going by their tops and by how firmly their products are held. A product is its own path's, and a lower one may lie at another site. A saddle has a negative curvature in DFT, and was followed down on both sides. No barrier was searched for between the gas, the bound state and a path's own start. A lower path, or another reaction altogether, may exist.", "warnings": "The optimiser's points go through the program's interface for dynamics, which can warn of a trajectory's energy whenever the search jumps to an unrelated structure. A real change of electronic state at a given structure shows against its single point, and is then listed as a doubt.", "states": "All of these are r²SCAN+rVV10's, unless a key names another method. An atom's number is its place in the cell, and a bonded neighbour is any atom within about 1.3 times the sum of the covalent radii, which at a saddle can be a mere contact. Energies count from the surface before the step, with any arriving gas far away. An imaginary wavenumber is from DFT's curvature along a direction that the optimiser's model gave, so its size is a lower limit. Bader's charges are left out where their basins were doubtful, and on a slab with covalent bonds between like atoms, where their signs can mislead. Löwdin's are on another scale, and are too positive by the electrons that their orbitals miss, as their mean shows. A slab's gap and edges are those of the whole thin slab at its k-points, surface states and underside included, so they aren't the material's own. Those points omit Γ, so they can overstate even the slab's gap, and serve only to compare states. Where a molecule has no bound empty level, its LUMO is a state of its box. The dipole is the whole cell's, and is positive where its positive end is on top. Lists of vibrations hold the other atoms still, and so can give a smaller imaginary one. Positions are those of the molecule and the atoms that hold it, with the vacuum along +z."}, "known_errors": ["This method's transition states missed our check against measurements: r²SCAN+rVV10 put 18 of 19, mostly of small molecules on silicon and metals, lower against the gas than experiments do, and was off by 0.38 eV on average (76% of their mean size, or 3.7 decades in a rate at 250 °C), and rev-vdW-DF2 by 0.30 eV (59%). A second check judged r²SCAN+rVV10's mean errors by pass marks that we fixed beforehand. Its measurements are mostly of small molecules, and its desorptions mostly of weakly bound ones, near 200 K. The 55 free-energy barriers to desorption from metals were 22% off, mostly too high, which passes, but is no better than guessing one value for all (rev-vdW-DF2 was 30% off, mostly too low, and misses). Without Au and Ag r²SCAN+rVV10's error is 32%, which would miss. The 31 on bare oxides and graphite were 18% off, which passes (rev-vdW-DF2 was 29% off, and misses). The 20 prefactors of desorption were 1.5 decades off, mostly too high, which only just passes, but is no better than guessing one value for all. The 16 free-energy barriers to a first reaction on metals were 26% off, mostly too low, which misses (rev-vdW-DF2 was 26% off, mostly too low, and misses). The 14 free-energy barriers to a layer's decomposition on metals were 51% off, mostly too high, which misses, and is no better than guessing one value for all (rev-vdW-DF2 was 50% off, and misses). The worst was four times too high, in a perfect layer that left its fragments no free site, and 3 more layers gave no value. The 10 chances that a precursor reacts at a collision were 4.2 decades off, too high in 8, which misses, and is no better than guessing one value for all (rev-vdW-DF2 was 4.0 decades off, too high in 8, and misses). About half of those references are our estimates from the dose that saturates a face, whereas the calculation is for its best site. The 12 chances that H₂ or CH₄ reacts at a collision with a metal were 1.6 decades off, too high in 12, which passes (rev-vdW-DF2 was 1.0 decades off, too high in 10, and passes). The 43 full layers' densities were 27% off, which misses. On metals the outcome was right for 42 of 43 molecules that react on heating, and 18 of 27 that leave whole, which misses. Another 5 of its slowest cases hadn't ended. No rate was checked for a precursor of Mo, Ru or Hf, on a native oxide, or for any precursor on a layer.", "In r²SCAN+rVV10, 39 bound states moved by 0.02 eV on average (1% of the binding), and by 0.2 eV at most. The tops of 34 fastest reactions moved by 0.11 eV (11% of the barrier): four were lower by 0.1 to 0.5 eV, and three were higher, the worst by 0.8 and 1.2 eV. Once a slower reaction's top fell by 0.5 eV, which made it the fastest. Both searches share their potentials and their rules for sites, so they can miss the same path.", "Outside the rates, energies are electronic ones, extrapolated to no smearing, with no zero-point, thermal or entropy terms and no spin–orbit coupling. They hold for this slab and coverage, and the slab's size wasn't varied for this case.", "The face is one ideal slab, without steps, defects or impurities other than any that its description names, and it carries one such molecule in each cell.", "These are calculated steps on ideal slabs, and no forecast of whether or where a film grows, even where the methods agree. A rule that we built on such steps called 22 of 50 published cases of selective deposition rightly (44%), where always saying “no selectivity” gets 25."], "doubts": ["Some of these results are doubtful; see the notes after them."], "binding": {"value": {"quantity": "adsorption energy, which is negative where it binds. With its sign turned it's the barrier to desorption, if none lies in the way of adsorption", "eV": {"r²SCAN+rVV10": -0.7, "HSE06-D3(BJ)": -0.73, "optB88-vdW": -0.85, "rev-vdW-DF2": -0.63, "ωB97M-V": -0.73}, "agreement": "The slab's 5 methods with dispersion agree on the sign, and span 0.22 eV, or 31% of r²SCAN+rVV10's value."}, "relaxed_poses_above_the_lowest_in_r²SCAN+rVV10_eV": "0.00, 0.04, 0.05, 0.05, 0.08, 0.13, 0.14. These are the relaxations' own energies, before any search for a lower magnetic state.", "held_by": "2 hydrogen bonds between its O and the face's H", "shortest_distances_Å": {"its O to the face's H": 2.0}, "states": {"the surface alone": {"bonded_neighbours_Å": {"H74": "O73 0.96", "H82": "O81 0.96"}, "loewdin_charges_e": {"H74": 0.43, "H82": 0.43, "mean of all atoms": 0.04}, "gap_eV": {"r²SCAN+rVV10": 1.54, "HSE06-D3(BJ)": 1.99}, "band_edges_from_the_vacuum_eV": {"r²SCAN+rVV10": {"highest_filled": -4.92, "lowest_empty": -3.38}, "HSE06-D3(BJ)": {"highest_filled": -5.22, "lowest_empty": -3.23}}, "dipole_e_Å": 0.22}, "the free molecule": {"bonded_neighbours_Å": {"Ru85": "C104 1.91, C102 1.91, C106 1.91, C91 2.20, C86 2.20, C89 2.21, C87 2.21", "O103": "C102 1.15", "O105": "C104 1.15"}, "loewdin_charges_e": {"Ru85": 0.75, "O103": -0.18, "O105": -0.18, "mean of all atoms": 0.05}, "homo_lumo_gap_eV": {"r²SCAN+rVV10": 4.22, "HSE06-D3(BJ)": 5.02}}, "the bound molecule": {"bonded_neighbours_Å": {"H74": "O73 0.96", "H82": "O81 0.96", "Ru85": "C104 1.90, C102 1.91, C106 1.91, C91 2.20, C86 2.21, C89 2.23, C87 2.23", "O103": "C102 1.15", "O105": "C104 1.15"}, "loewdin_charges_e": {"H74": 0.42, "H82": 0.42, "Ru85": 0.76, "O103": -0.2, "O105": -0.2, "mean of all atoms": 0.04}, "gap_eV": {"r²SCAN+rVV10": 1.55, "HSE06-D3(BJ)": 1.99}, "dipole_e_Å": 0.24}}, "vibrations": {"method": "r²SCAN+rVV10, harmonic, with imaginary wavenumbers written as negative", "moving_atoms": "C9H12O3Ru", "zero_point_energy_less_the_reactants_eV": 0.03, "wavenumbers_per_cm": [3669, 3657, 3195, 3193, 3136, 3125, 3114, 3112, 3094, 3090, 3019, 3019, 2087, 2030, 1985, 1510, 1496, 1492, 1483, 1467, 1456, 1435, 1396, 1393, 1348, 1276, 1207, 1040, 1038, 1019, 1009, 1006, 948, 934, 922, 900, 887, 823, 794, 734, 622, 591, 572, 536, 512, 511, 490, 481, 463, 461, 454, 450, 431, 403, 400, 380, 357, 333, 318, 206, 185, 159, 137, 107, 104, 95, 84, 76, 65, 56, 49, 33, 30, 21, 16]}, "positions_Å": "O73 13.37 5.10 16.45; H74 13.99 5.39 17.13; O81 18.89 -0.30 16.49; H82 19.02 0.57 16.88; Ru85 18.36 4.64 19.46; C86 20.33 4.60 20.45; C87 20.33 5.68 19.49; C88 21.34 5.73 18.39; C89 19.30 6.65 19.64; C90 19.14 7.80 18.70; C91 18.38 6.44 20.73; H92 21.02 3.78 20.24; H93 20.18 4.80 21.50; H94 21.80 4.76 18.26; H95 20.93 6.05 17.44; H96 22.14 6.44 18.66; H97 19.41 7.56 17.67; H98 19.79 8.63 19.01; H99 18.11 8.16 18.71; H100 17.51 7.09 20.75; H101 18.75 6.16 21.70; C102 18.79 3.32 18.15; O103 19.02 2.51 17.36; C104 16.82 5.19 18.49; O105 15.88 5.54 17.93; C106 17.52 3.51 20.75; O107 17.04 2.85 21.56"}, "reactions": [{"sort": "loss of its CO to the gas", "equation": "Ru(dmbd)(CO)₃ → Ru(dmbd)(CO)₂* + CO", "reacting_bonds": {"where_the_path's_search_began": "at an OH bonded to one Si", "bonds_to_form": ["Ru85–O81"], "bonds_to_break": ["Ru85–C102"]}, "outcome": "One saddle was found on the path.", "values": [{"quantity": "barrier, from the bound molecule to the highest saddle", "eV": {"r²SCAN+rVV10": 1.72, "HSE06-D3(BJ)": 1.77, "optB88-vdW": 1.67, "rev-vdW-DF2": 1.71, "ωB97M-V": 1.64}, "agreement": "The slab's 5 methods with dispersion span 0.13 eV, or 8% of r²SCAN+rVV10's value."}, {"quantity": "energy of the highest saddle, from the reactants apart", "eV": {"r²SCAN+rVV10": 1.01, "HSE06-D3(BJ)": 1.04, "optB88-vdW": 0.83, "rev-vdW-DF2": 1.08, "ωB97M-V": 0.91}, "agreement": "The slab's 5 methods with dispersion agree on the sign, and span 0.25 eV, or 25% of r²SCAN+rVV10's value."}, {"quantity": "reaction energy with all the products on the surface, from the reactants apart", "eV": {"r²SCAN+rVV10": 0.79, "HSE06-D3(BJ)": 0.69, "optB88-vdW": 0.62, "rev-vdW-DF2": 0.88, "ωB97M-V": 0.48}, "agreement": "The slab's 5 methods with dispersion agree on the sign, and span 0.40 eV, or 51% of r²SCAN+rVV10's value."}, {"quantity": "reaction energy with the by-product in the gas, from the reactants apart", "eV": {"r²SCAN+rVV10": 0.91, "HSE06-D3(BJ)": 0.8, "optB88-vdW": 0.75, "rev-vdW-DF2": 0.97, "ωB97M-V": 0.55}, "agreement": "The slab's 5 methods with dispersion agree on the sign, and span 0.42 eV, or 46% of r²SCAN+rVV10's value."}, {"quantity": "desorption energy of the by-product, which includes the surface's relaxation afterwards, with no barrier searched for", "eV": {"r²SCAN+rVV10": 0.12, "HSE06-D3(BJ)": 0.12, "optB88-vdW": 0.14, "rev-vdW-DF2": 0.08, "ωB97M-V": 0.07}, "agreement": "The slab's 5 methods with dispersion agree on the sign, and span 0.07 eV, or 58% of r²SCAN+rVV10's value."}], "states": [{"state": "the path's start", "is": "a minimum", "energy_eV": -0.45, "lengths_Å": {"Ru85–O81": 3.83, "Ru85–C102": 1.91}, "bonded_neighbours_Å": {"O81": "H82 0.97, Si55 1.66", "Ru85": "C106 1.90, C102 1.91, C104 1.91, C86 2.20, C91 2.20, C89 2.22, C87 2.22", "C102": "O103 1.15, Ru85 1.91"}, "loewdin_charges_e": {"O81": -0.74, "Ru85": 0.76, "C102": 0.2, "mean of all atoms": 0.04}, "gap_eV": {"r²SCAN+rVV10": 1.54, "HSE06-D3(BJ)": 1.99}, "dipole_e_Å": 0.27}, {"state": "the saddle", "is": "a saddle", "energy_eV": 1.01, "lengths_Å": {"Ru85–O81": 2.59, "Ru85–C102": 2.56}, "angles_deg": {"C102–Ru85–O81": 66}, "imaginary_wavenumber_per_cm": 101, "bonded_neighbours_Å": {"O81": "H82 0.97, Si55 1.68", "Ru85": "C104 1.88, C106 1.88, C91 2.10, C86 2.22, C89 2.23, C87 2.27", "C102": "O103 1.14"}, "loewdin_charges_e": {"O81": -0.73, "Ru85": 0.72, "C102": 0.16, "mean of all atoms": 0.04}, "gap_eV": {"r²SCAN+rVV10": 1.55, "HSE06-D3(BJ)": 2.0}, "dipole_e_Å": 0.39}, {"state": "the path's end", "is": "a minimum", "energy_eV": 0.79, "lengths_Å": {"Ru85–O81": 2.26, "Ru85–C102": 3.53}, "bonded_neighbours_Å": {"O81": "H82 0.98, Si55 1.69, Ru85 2.26", "Ru85": "C106 1.87, C104 1.88, C91 2.11, C86 2.20, C89 2.22, C87 2.24, O81 2.26", "C102": "O103 1.13"}, "loewdin_charges_e": {"O81": -0.71, "Ru85": 0.73, "C102": 0.26, "mean of all atoms": 0.04}, "gap_eV": {"r²SCAN+rVV10": 1.55, "HSE06-D3(BJ)": 2.0}, "dipole_e_Å": 0.32}, {"state": "the surface after the step", "is": "a minimum", "lengths_Å": {"Ru85–O81": 2.25}, "bonded_neighbours_Å": {"O81": "H82 0.98, Si55 1.70, Ru85 2.25", "Ru85": "C106 1.86, C104 1.88, C91 2.12, C86 2.21, C89 2.21, C87 2.22, O81 2.25"}, "loewdin_charges_e": {"O81": -0.71, "Ru85": 0.73, "mean of all atoms": 0.04}, "gap_eV": {"r²SCAN+rVV10": 1.56, "HSE06-D3(BJ)": 2.0}, "band_edges_from_the_vacuum_eV": {"r²SCAN+rVV10": {"highest_filled": -4.86, "lowest_empty": -3.3}, "HSE06-D3(BJ)": {"highest_filled": -5.18, "lowest_empty": -3.18}}, "dipole_e_Å": 0.27}, {"state": "the leaving gas", "is": "a molecule of CO", "bonded_neighbours_Å": {"C102": "O103 1.13"}, "loewdin_charges_e": {"C102": 0.27, "mean of all atoms": 0.09}, "homo_lumo_gap_eV": {"r²SCAN+rVV10": 7.82, "HSE06-D3(BJ)": 9.19}}], "vibrations_at_its_top": {"method": "r²SCAN+rVV10, harmonic, with imaginary wavenumbers written as negative", "moving_atoms": "C9H11O4Ru", "zero_point_energy_less_the_reactants_eV": -0.03, "wavenumbers_per_cm": [3622, 3158, 3151, 3134, 3126, 3084, 3083, 3083, 3071, 3022, 3017, 2075, 2025, 1997, 1521, 1504, 1489, 1479, 1469, 1465, 1449, 1404, 1396, 1342, 1261, 1205, 1054, 1046, 1030, 1017, 1000, 996, 973, 940, 919, 847, 751, 727, 635, 624, 589, 575, 536, 517, 503, 488, 471, 467, 440, 423, 410, 399, 354, 330, 301, 248, 212, 197, 188, 171, 161, 143, 108, 102, 98, 87, 78, 66, 64, 57, 44, 26, 11, 8, -105]}, "positions_Å": {"the saddle": "Si55 8.72 10.39 14.94; O81 8.45 10.97 16.49; H82 9.14 11.58 16.82; Ru85 7.34 10.47 18.78; C86 7.83 8.33 18.43; C87 8.63 8.76 19.55; C88 10.12 8.62 19.48; C89 7.95 9.38 20.63; C90 8.63 9.91 21.86; C91 6.52 9.52 20.46; H92 8.38 8.00 17.56; H93 6.96 7.71 18.65; H94 10.48 8.84 18.48; H95 10.65 9.26 20.19; H96 10.38 7.58 19.70; H97 9.65 10.25 21.68; H98 8.67 9.13 22.62; H99 8.06 10.74 22.27; H100 6.01 10.12 21.20; H101 5.94 8.65 20.16; C102 9.63 11.61 18.96; O103 10.15 12.08 19.86; C104 7.00 12.14 19.57; O105 6.73 13.10 20.14; C106 5.87 10.69 17.62; O107 4.93 10.84 16.99", "the surface after the step": "Si55 8.78 10.39 14.94; O81 8.72 11.05 16.50; H82 9.27 11.85 16.60; Ru85 7.31 10.70 18.23; C86 7.96 8.60 18.32; C87 8.74 9.36 19.27; C88 10.23 9.44 19.13; C89 8.02 10.11 20.23; C90 8.65 10.99 21.27; C91 6.57 10.06 20.10; H92 8.53 8.14 17.52; H93 7.19 7.94 18.72; H94 10.51 9.47 18.08; H95 10.67 10.30 19.64; H96 10.68 8.53 19.55; H97 9.60 11.41 20.95; H98 8.83 10.41 22.18; H99 7.98 11.81 21.53; H100 6.01 10.75 20.72; H101 6.08 9.09 20.02; C104 7.17 12.53 18.66; O105 7.07 13.63 19.00; C106 5.77 10.72 17.18; O107 4.76 10.74 16.62"}}, {"sort": "addition of the face's O–H to its dmbd ligand and its Ru", "equation": "O–H* + Ru(dmbd)(CO)₃ → O–Ru(CO)₃(dmbd·H)*", "reacting_bonds": {"where_the_path's_search_began": "at an OH bonded to one Si, with that group's own hydrogen", "bonds_to_form": ["H84–C86", "Ru85–O83"], "bonds_to_break": ["O83–H84"], "bonds_free_to_break_or_stay": ["Ru85–C86"]}, "outcome": "Two saddles were found on the path.", "doubts": ["Some of these results are doubtful; see the notes after them."], "values": [{"quantity": "barrier, from the bound molecule to the highest saddle", "eV": {"r²SCAN+rVV10": 1.38, "HSE06-D3(BJ)": 1.36, "optB88-vdW": 1.33, "rev-vdW-DF2": 1.36, "ωB97M-V": 1.55}, "agreement": "The slab's 5 methods with dispersion span 0.22 eV, or 16% of r²SCAN+rVV10's value."}, {"quantity": "energy of the highest saddle, from the reactants apart", "eV": {"r²SCAN+rVV10": 0.67, "HSE06-D3(BJ)": 0.63, "optB88-vdW": 0.48, "rev-vdW-DF2": 0.73, "ωB97M-V": 0.82}, "agreement": "The slab's 5 methods with dispersion agree on the sign, and span 0.34 eV, or 51% of r²SCAN+rVV10's value."}, {"quantity": "reaction energy with all the products on the surface, from the reactants apart", "eV": {"r²SCAN+rVV10": -0.48, "HSE06-D3(BJ)": -0.38, "optB88-vdW": -0.59, "rev-vdW-DF2": -0.3, "ωB97M-V": -0.52}, "agreement": "The slab's 5 methods with dispersion agree on the sign, and span 0.29 eV, or 60% of r²SCAN+rVV10's value."}], "notes": ["Where two minima follow each other on the path, the saddle between them wasn't located. They can differ in conformation or in bonding.", "HSE06-D3(BJ)'s values are less sure, since the program warned of saddle 1 (dispersion reference change)."], "states": [{"state": "saddle 1", "is": "a saddle", "energy_eV": 0.67, "lengths_Å": {"H84–C86": 1.9, "Ru85–O83": 2.79, "O83–H84": 0.98, "Ru85–C86": 3.21}, "angles_deg": {"O83–H84–C86": 161, "Ru85–C86–H84": 59, "H84–O83–Ru85": 78, "C86–Ru85–O83": 56}, "imaginary_wavenumber_per_cm": 78, "bonded_neighbours_Å": {"O83": "H84 0.98, Si56 1.67", "H84": "O83 0.98", "Ru85": "C104 1.81, C106 1.93, C102 1.94, C91 2.16, C89 2.18", "C86": "H93 1.08, H92 1.08, C87 1.37"}, "loewdin_charges_e": {"O83": -0.74, "H84": 0.37, "Ru85": 0.74, "C86": -0.42, "mean of all atoms": 0.04}, "gap_eV": {"r²SCAN+rVV10": 1.53, "HSE06-D3(BJ)": 1.98}, "dipole_e_Å": 0.3, "other_bonds_since_the_reactants": "Ru85–C87 parted"}, {"state": "the path's end", "is": "a minimum", "energy_eV": -0.48, "lengths_Å": {"H84–C86": 1.09, "Ru85–O83": 2.08, "O83–H84": 2.75, "Ru85–C86": 3.16}, "bonded_neighbours_Å": {"O83": "Si56 1.61, Ru85 2.08", "H84": "C86 1.09", "Ru85": "C104 1.86, C102 1.92, C106 1.92, C91 2.24, C89 2.27, C87 2.32, O83 2.08", "C86": "H93 1.08, H84 1.09, H92 1.10, C87 1.51"}, "loewdin_charges_e": {"O83": -0.84, "H84": 0.2, "Ru85": 0.84, "C86": -0.43, "mean of all atoms": 0.04}, "gap_eV": {"r²SCAN+rVV10": 1.51, "HSE06-D3(BJ)": 1.96}, "dipole_e_Å": 0.81}], "notes_on_the_results": {"doubts": ["At saddle 1 none of the step's own bonds is clearly forming or breaking: each is either well beyond a bond's length or little changed by the unstable mode, in which H92 moves most. So it's either a very loose saddle or that of another motion on the way, such as a group's turning. Values that rest on it are this path's, and a better path may lie lower."]}}, {"sort": "addition of the face's Si–H to its dmbd ligand and its Ru", "equation": "Si–H* + Ru(dmbd)(CO)₃ → Si–Ru(CO)₃(dmbd·H)*", "reacting_bonds": {"where_the_path's_search_began": "at a SiH bonded to three Si, with that group's own hydrogen", "bonds_to_form": ["H80–C86", "Ru85–Si54"], "bonds_to_break": ["Si54–H80"], "bonds_free_to_break_or_stay": ["Ru85–C86"]}, "outcome": "Two saddles were found on the path.", "doubts": ["Some of these results are doubtful; see the notes after them."], "values": [{"quantity": "barrier, from the bound molecule to the highest saddle", "eV": {"r²SCAN+rVV10": 1.44, "HSE06-D3(BJ)": 1.4, "optB88-vdW": 1.36, "rev-vdW-DF2": 1.42, "ωB97M-V": 1.6}, "agreement": "The slab's 5 methods with dispersion span 0.24 eV, or 17% of r²SCAN+rVV10's value."}, {"quantity": "energy of the highest saddle, from the reactants apart", "eV": {"r²SCAN+rVV10": 0.74, "HSE06-D3(BJ)": 0.66, "optB88-vdW": 0.51, "rev-vdW-DF2": 0.79, "ωB97M-V": 0.88}, "agreement": "The slab's 5 methods with dispersion agree on the sign, and span 0.37 eV, or 50% of r²SCAN+rVV10's value."}, {"quantity": "reaction energy with all the products on the surface, from the reactants apart", "eV": {"r²SCAN+rVV10": -0.45, "HSE06-D3(BJ)": -0.6, "optB88-vdW": -0.51, "rev-vdW-DF2": -0.28, "ωB97M-V": -0.52}, "agreement": "The slab's 5 methods with dispersion agree on the sign, and span 0.32 eV, or 71% of r²SCAN+rVV10's value."}], "notes": ["HSE06-D3(BJ)'s values are less sure, since the program warned of saddle 1 (dispersion reference change)."], "states": [{"state": "saddle 1", "is": "a saddle", "energy_eV": 0.74, "lengths_Å": {"H80–C86": 3.18, "Ru85–Si54": 3.59, "Si54–H80": 1.54, "Ru85–C86": 2.16}, "angles_deg": {"Si54–H80–C86": 168, "Ru85–C86–H80": 44, "H80–Si54–Ru85": 20, "C86–Ru85–Si54": 107}, "imaginary_wavenumber_per_cm": 49, "bonded_neighbours_Å": {"Si54": "H80 1.54, Si45 2.35, Si46 2.37, Si55 2.42", "H80": "Si54 1.54", "Ru85": "C104 1.83, C102 1.93, C106 1.93, C86 2.16, C91 2.17", "C86": "H93 1.09, H92 1.09, C87 1.50, Ru85 2.16"}, "loewdin_charges_e": {"Si54": 0.14, "H80": -0.12, "Ru85": 0.76, "C86": -0.51, "mean of all atoms": 0.04}, "gap_eV": {"r²SCAN+rVV10": 1.41, "HSE06-D3(BJ)": 1.92}, "dipole_e_Å": -0.07, "other_bonds_since_the_reactants": "Ru85–C87 and Ru85–C89 parted"}, {"state": "the path's end", "is": "a minimum", "energy_eV": -0.45, "lengths_Å": {"H80–C86": 1.14, "Ru85–Si54": 2.55, "Si54–H80": 2.76, "Ru85–C86": 2.57}, "bonded_neighbours_Å": {"Si54": "Si46 2.38, Si45 2.39, Si55 2.44, Ru85 2.55", "H80": "C86 1.14, Ru85 1.91", "Ru85": "C106 1.83, C102 1.93, C104 1.95, C91 2.17, H80 1.91, Si54 2.55", "C86": "H92 1.09, H93 1.10, H80 1.14, C87 1.50"}, "loewdin_charges_e": {"Si54": -0.12, "H80": 0.13, "Ru85": 0.68, "C86": -0.43, "mean of all atoms": 0.04}, "gap_eV": {"r²SCAN+rVV10": 1.55, "HSE06-D3(BJ)": 1.99}, "dipole_e_Å": 0.38, "other_bonds_since_the_reactants": "H80–Ru85 formed, and Ru85–C87 and Ru85–C89 parted"}], "notes_on_the_results": {"doubts": ["At saddle 1 none of the step's own bonds is clearly forming or breaking: each is either well beyond a bond's length or little changed by the unstable mode, in which H101 moves most. So it's either a very loose saddle or that of another motion on the way, such as a group's turning. Values that rest on it are this path's, and a better path may lie lower."]}}], "rates": {"about": "Rates are by transition-state theory, from each named method's energies on r²SCAN+rVV10's structures, with a value for each temperature. The spread is the range of the methods' logarithms. rev-vdW-DF2 and optB88-vdW are close kin, so their agreement shows little. Gases are ideal, with their translation, rigid rotation, symmetry number and spin. Calculated vibrations are r²SCAN+rVV10's harmonic ones, of the whole molecule and of the surface's light atoms that it engages. A small imaginary one counts as real, and any under 50 cm⁻¹ is raised to that. Estimated vibrations come from a rule of ours, which turns a gas's rigid motions into soft vibrations and is fitted to calculated ones, so their prefactors are only typical ones. On 919 calculated states, most of them outside that fit, it misses the free energy's thermal part by 12% on average (about 13-fold in a rate at 280 °C), and by far more with bulky ligands, so it's shifted to match a like calculated state where there is one. Every site is taken to cover 0.2 nm², to match the calculated one, to ignore its neighbours and to trap each molecule that strikes it while it's empty. Desorption follows from that by detailed balance. “At once” marks a constant over kT/h, about 10¹³ s⁻¹, where this theory fails and no spread is given. A reaction's rate is how fast an unreacted site is converted for good, if that were its only reaction. A product can fall back until its by-product leaves, or until a further step uses it up, which is assumed to take a second. Only the time that a site spends unreacted is counted, so a rate can exceed that step's. The rate includes the wait for a molecule, so it can't exceed the collisions, and methods that all reach that limit may still differ on the barrier. Tunnelling, other conformers and a weakly bound molecule's free gliding are left out, so the spread isn't the whole error. These are single steps on an ideal face, and not rates of growth.", "celsius": [150, 250, 350, 450], "gas_pressure_Pa": 10, "log10_collisions_with_a_site_per_second": [4.2, 4.1, 4.1, 4.1], "the_whole_molecule": {"vibrations": "calculated", "entropy_of_adsorption_J_per_mol_K_at_250_C_and_1_bar": -195, "desorption": {"log10_prefactor_per_second_at_250_C": 18.1, "arrhenius_activation_energy_eV_at_250_C": {"r²SCAN+rVV10": 0.59, "optB88-vdW": 0.74, "HSE06-D3(BJ)": 0.62, "ωB97M-V": 0.62}, "log10_rate_constant_per_second": {"r²SCAN+rVV10": [11.1, 12.4, "at once", "at once"], "rev-vdW-DF2": [12.0, "at once", "at once", "at once"], "optB88-vdW": [9.3, 11.0, 12.2, 12.9], "HSE06-D3(BJ)": [10.7, 12.1, 13.1, "at once"], "ωB97M-V": [10.7, 12.2, 13.1, "at once"], "spread": [2.7, null, null, null]}}, "log10_share_of_sites_taken_if_it_did_not_react": {"r²SCAN+rVV10": [-6.9, -8.3, -9.2, -9.9], "rev-vdW-DF2": [-7.8, -9.0, -9.8, -10.4], "optB88-vdW": [-5.1, -6.9, -8.0, -8.9], "HSE06-D3(BJ)": [-6.5, -8.0, -8.9, -9.6], "ωB97M-V": [-6.5, -8.0, -9.0, -9.7], "spread": [2.7, 2.1, 1.8, 1.5]}}, "reactions": [{"equation": "Ru(dmbd)(CO)₃ → Ru(dmbd)(CO)₂* + CO", "vibrations": "calculated and estimated", "over_its_transition_state_from_the_bound_molecule": {"log10_prefactor_per_second_at_250_C": 13.2, "arrhenius_activation_energy_eV_at_250_C": {"r²SCAN+rVV10": 1.69, "rev-vdW-DF2": 1.68, "optB88-vdW": 1.65, "HSE06-D3(BJ)": 1.74, "ωB97M-V": 1.62}, "log10_rate_constant_per_second": {"r²SCAN+rVV10": [-7.0, -3.1, -0.5, 1.4], "rev-vdW-DF2": [-6.8, -3.0, -0.4, 1.5], "optB88-vdW": [-6.4, -2.7, -0.2, 1.7], "HSE06-D3(BJ)": [-7.6, -3.6, -0.9, 1.0], "ωB97M-V": [-6.1, -2.4, 0.1, 1.9], "spread": [1.5, 1.2, 1.0, 0.9]}}, "log10_reverse_rate_constant_per_second": {"r²SCAN+rVV10": [9.9, 10.5, 10.9, 11.2], "rev-vdW-DF2": [10.2, 10.8, 11.1, 11.4], "optB88-vdW": [10.1, 10.6, 11.0, 11.3], "HSE06-D3(BJ)": [8.4, 9.3, 9.9, 10.3], "ωB97M-V": [7.3, 8.4, 9.2, 9.7], "spread": [2.9, 2.4, 1.9, 1.7]}, "desorption_of_its_by_product": {"log10_prefactor_per_second_at_250_C": 13.3, "arrhenius_activation_energy_eV_at_250_C": {"r²SCAN+rVV10": 0.09, "rev-vdW-DF2": 0.06, "optB88-vdW": 0.11, "HSE06-D3(BJ)": 0.09, "ωB97M-V": 0.05}, "log10_rate_constant_per_second": {"r²SCAN+rVV10": [12.2, 12.4, 12.5, 12.6], "rev-vdW-DF2": [12.6, 12.8, 12.8, 12.9], "optB88-vdW": [12.0, 12.2, 12.4, 12.5], "HSE06-D3(BJ)": [12.2, 12.4, 12.5, 12.6], "ωB97M-V": [12.7, 12.9, 12.9, 13.0], "spread": [0.7, 0.7, 0.5, 0.5]}}, "log10_chance_that_a_colliding_molecule_reacts_before_it_leaves": {"r²SCAN+rVV10": [-18.0, -15.6, -13.8, -12.6], "rev-vdW-DF2": [-18.8, -16.2, -14.4, -13.0], "optB88-vdW": [-15.8, -13.7, -12.3, -11.3], "HSE06-D3(BJ)": [-18.3, -15.8, -14.0, -12.7], "ωB97M-V": [-16.8, -14.6, -13.0, -11.9], "spread": [3.0, 2.5, 2.1, 1.7]}, "log10_rate_per_site_per_second_if_it_were_the_only_reaction": {"r²SCAN+rVV10": [-13.8, -11.4, -9.7, -8.5], "rev-vdW-DF2": [-14.6, -12.0, -10.2, -8.9], "optB88-vdW": [-11.6, -9.6, -8.2, -7.2], "HSE06-D3(BJ)": [-14.1, -11.6, -9.9, -8.6], "ωB97M-V": [-12.6, -10.4, -8.9, -7.8], "spread": [3.0, 2.4, 2.0, 1.7]}}, {"equation": "O–H* + Ru(dmbd)(CO)₃ → O–Ru(CO)₃(dmbd·H)*", "note": "By r²SCAN+rVV10 at 150 °C its product mostly falls back, so its rate rests on the assumed further step, and would be higher if that is quicker.", "vibrations": "calculated", "over_its_transition_state_from_the_bound_molecule": {"log10_prefactor_per_second_at_250_C": 12.5, "arrhenius_activation_energy_eV_at_250_C": {"r²SCAN+rVV10": 1.34, "rev-vdW-DF2": 1.32, "optB88-vdW": 1.29, "HSE06-D3(BJ)": 1.33, "ωB97M-V": 1.51}, "log10_rate_constant_per_second": {"r²SCAN+rVV10": [-3.4, -0.4, 1.7, 3.2], "rev-vdW-DF2": [-3.2, -0.2, 1.8, 3.3], "optB88-vdW": [-2.8, 0.1, 2.1, 3.5], "HSE06-D3(BJ)": [-3.3, -0.3, 1.8, 3.3], "ωB97M-V": [-5.5, -2.0, 0.3, 2.0], "spread": [2.7, 2.1, 1.8, 1.5]}}, "log10_reverse_rate_constant_per_second": {"r²SCAN+rVV10": [0.5, 3.0, 4.7, 6.0], "rev-vdW-DF2": [2.0, 4.2, 5.7, 6.8], "optB88-vdW": [1.5, 3.8, 5.4, 6.5], "HSE06-D3(BJ)": [2.3, 4.4, 5.9, 7.0], "ωB97M-V": [-1.7, 1.2, 3.2, 4.7], "spread": [4.0, 3.2, 2.7, 2.3]}, "log10_rate_of_first_reaching_its_product_per_site_per_second": {"r²SCAN+rVV10": [-10.3, -8.7, -7.5, -6.7], "rev-vdW-DF2": [-11.0, -9.2, -8.0, -7.1], "optB88-vdW": [-8.0, -6.8, -5.9, -5.3], "HSE06-D3(BJ)": [-9.7, -8.2, -7.1, -6.4], "ωB97M-V": [-12.0, -10.1, -8.7, -7.7], "spread": [4.0, 3.3, 2.8, 2.4]}, "log10_rate_per_site_per_second_if_it_were_the_only_reaction": {"r²SCAN+rVV10": [-10.9, -11.7, -12.3, -12.7], "rev-vdW-DF2": [-12.9, -13.4, -13.7, -13.9], "optB88-vdW": [-9.4, -10.6, -11.3, -11.9], "HSE06-D3(BJ)": [-12.0, -12.7, -13.1, -13.4], "ωB97M-V": [-12.0, -11.3, -11.9, -12.4], "spread": [3.5, 2.8, 2.4, 2.0]}}, {"equation": "Si–H* + Ru(dmbd)(CO)₃ → Si–Ru(CO)₃(dmbd·H)*", "note": "By r²SCAN+rVV10 at 250 °C its product mostly falls back, so its rate rests on the assumed further step, and would be higher if that is quicker.", "vibrations": "calculated and estimated", "over_its_transition_state_from_the_bound_molecule": {"log10_prefactor_per_second_at_250_C": 12.2, "log10_rate_constant_per_second": {"r²SCAN+rVV10": [-4.7, -1.4, 0.8, 2.4], "rev-vdW-DF2": [-4.3, -1.1, 1.0, 2.6], "optB88-vdW": [-3.7, -0.6, 1.4, 2.9], "HSE06-D3(BJ)": [-4.1, -1.0, 1.1, 2.7], "ωB97M-V": [-6.6, -3.0, -0.5, 1.2], "spread": [2.9, 2.4, 1.9, 1.7]}}, "log10_rate_per_site_per_second_if_it_were_the_only_reaction": {"r²SCAN+rVV10": [-11.7, -11.9, -12.5, -12.8], "rev-vdW-DF2": [-13.3, -13.6, -13.9, -14.1], "optB88-vdW": [-10.4, -11.4, -12.0, -12.4], "HSE06-D3(BJ)": [-10.6, -10.6, -11.3, -11.8], "ωB97M-V": [-13.1, -11.5, -12.0, -12.4], "spread": [2.9, 3.0, 2.6, 2.3]}}]}, "notes_on_the_results": {"doubts": ["D3's coefficients for Ru switch near these structures, by a step of about 0.10 eV for each such atom, so HSE06-D3(BJ)'s values are less sure."]}, "run_times": ["placing of the adsorbate's starts, by geometry alone: 4 s on 4 vCPUs (AMD EPYC).", "relaxations with a learned potential, and not DFT, 2 runs (107 atoms): 2 to 48 s each on one shared H100.", "anneals by molecular dynamics, and relaxations with a learned potential, and not DFT, 6 runs (105 to 107 atoms): 21 to 59 s each on one shared H100.", "search for poses with the learned potential PET-MAD-S 1.6.0 and D3 (107 atoms): 1,201 s on 16 vCPUs (AMD EPYC).", "r²SCAN+rVV10 relaxation, with the learned potential PET-MAD choosing the steps, 21 runs (84 to 107 atoms): 45 to 332 s each on 16 vCPUs (AMD EPYC, Intel Xeon).", "r²SCAN+rVV10 single point, with a search for lower electronic states, 43 runs (84 to 107 atoms): 59 to 906 s each on 16 vCPUs (AMD EPYC, Intel Xeon).", "r²SCAN+rVV10 relaxation of a molecule in the DFT code, with the learned potential PET-MAD choosing the steps (23 atoms): 43 s on 16 vCPUs (AMD EPYC).", "r²SCAN+rVV10 single point of a molecule in the DFT code, with a search for lower electronic states (23 atoms): 45 s on 16 vCPUs (AMD EPYC).", "search for the step's paths with the learned potential PET-MAD and D3(BJ), 3 runs (107 atoms): 2,914 to 3,548 s each on 16 vCPUs (AMD EPYC, Intel Xeon).", "first guesses at the step's saddles with the learned potential PET-MAD and D3(BJ), 3 runs (107 atoms): 286 to 413 s each on 16 vCPUs (Intel Xeon).", "searches for saddles and their ends with a learned potential, and not DFT, 9 runs (107 atoms): 22 to 323 s each on one shared H100.", "turning groups about their bonds, with no energies, 3 runs: 2 to 4 s each on 4 vCPUs (AMD EPYC).", "checks of the proposed structures with the learned potential PET-MAD and D3(BJ), 3 runs (107 atoms): 211 to 364 s each on 8 vCPUs (AMD EPYC).", "r²SCAN+rVV10 search for saddles and their ends in the DFT code, with the learned potential PET-MAD choosing the steps, 4 runs (107 atoms): 1,309 to 6,679 s each on 32 vCPUs (AMD EPYC, Intel Xeon).", "r²SCAN+rVV10 search for saddles and their ends in the DFT code, with the learned potential PET-MAD choosing the steps, 9 runs (107 atoms): 1,248 to 6,872 s each on 16 vCPUs (AMD EPYC, Intel Xeon).", "rev-vdW-DF2 single point of a molecule in the DFT code, with a search for lower electronic states (23 atoms): 19 s on 16 vCPUs (AMD EPYC).", "optB88-vdW single point of a molecule in the DFT code, with a search for lower electronic states (23 atoms): 19 s on 16 vCPUs (AMD EPYC).", "HSE06-D3(BJ) single point of a molecule in the DFT code, with a search for lower electronic states (23 atoms): 10 s on one H200.", "ωB97M-V single point of a molecule in the DFT code, with a search for lower electronic states (23 atoms): 23 s on one H200.", "rev-vdW-DF2 single point, with a search for lower electronic states, 2 runs (84 to 107 atoms): 67 to 84 s each on 16 vCPUs (AMD EPYC, Intel Xeon).", "optB88-vdW single point, with a search for lower electronic states, 2 runs (84 to 107 atoms): 70 to 88 s each on 16 vCPUs (AMD EPYC, Intel Xeon).", "HSE06-D3(BJ) single point, with a search for lower electronic states, 2 runs (84 to 107 atoms): 489 to 1,010 s each on 16 vCPUs (Intel Xeon).", "ωB97M-V single point, with a search for lower electronic states, 2 runs (84 to 107 atoms): 1,022 to 2,920 s each on 16 vCPUs (AMD EPYC, Intel Xeon).", "rev-vdW-DF2 single points on 4 structures in the DFT code, with a search for lower electronic states, 4 runs (107 atoms): 254 to 843 s each on 16 vCPUs (Intel Xeon).", "optB88-vdW single points on 4 structures in the DFT code, with a search for lower electronic states, 4 runs (107 atoms): 220 to 1,782 s each on 16 vCPUs (AMD EPYC, Intel Xeon).", "HSE06-D3(BJ) single points on 4 structures in the DFT code, with a search for lower electronic states, 4 runs (107 atoms): 2,048 to 5,561 s each on 16 vCPUs (AMD EPYC, Intel Xeon).", "a run of the DFT code that needed more memory, 4 runs (107 atoms): 3,769 to 6,341 s each on 16 vCPUs (AMD EPYC, Intel Xeon).", "ωB97M-V single points on 4 structures in the DFT code, with a search for lower electronic states, 3 runs (107 atoms): 5,797 to 12,951 s each on 32 vCPUs (AMD EPYC, Intel Xeon).", "ωB97M-V single points on 4 structures in the DFT code, with a search for lower electronic states (107 atoms): 26,391 s on 16 vCPUs (Intel Xeon).", "r²SCAN+rVV10 relaxation of a molecule in the DFT code, with the learned potential PET-MAD choosing the steps, 2 runs (2 atoms): 14 to 18 s each on 8 vCPUs (AMD EPYC).", "r²SCAN+rVV10 single point of a molecule in the DFT code, with a search for lower electronic states, 2 runs (2 atoms): 16 to 21 s each on 8 vCPUs (AMD EPYC).", "rev-vdW-DF2 single point of a molecule in the DFT code, with a search for lower electronic states, 2 runs (2 atoms): 16 to 27 s each on 8 vCPUs (AMD EPYC, Intel Xeon).", "optB88-vdW single point of a molecule in the DFT code, with a search for lower electronic states, 2 runs (2 atoms): 19 to 27 s each on 8 vCPUs (AMD EPYC, Intel Xeon).", "HSE06-D3(BJ) single point of a molecule in the DFT code, with a search for lower electronic states, 2 runs (2 atoms): 19 to 30 s each on 8 vCPUs (AMD EPYC, Intel Xeon).", "ωB97M-V single point of a molecule in the DFT code, with a search for lower electronic states, 2 runs (2 atoms): 37 to 64 s each on 8 vCPUs (AMD EPYC, Intel Xeon).", "rev-vdW-DF2 single points on 6 structures in the DFT code, with a search for lower electronic states (107 atoms): 440 s on 16 vCPUs (AMD EPYC).", "optB88-vdW single points on 6 structures in the DFT code, with a search for lower electronic states (107 atoms): 1,014 s on 16 vCPUs (Intel Xeon).", "HSE06-D3(BJ) single points on 6 structures in the DFT code, with a search for lower electronic states (107 atoms): 8,856 s on 16 vCPUs (Intel Xeon).", "ωB97M-V single points on 6 structures in the DFT code, with a search for lower electronic states (107 atoms): 8,597 s on 32 vCPUs (AMD EPYC).", "r²SCAN+rVV10 force constants by finite differences in the DFT code, 16 runs (23 to 107 atoms): 123 to 2,417 s each on 16 vCPUs (AMD EPYC, Intel Xeon)."]}